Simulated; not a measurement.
{"formula": "Mg3GeN", "space_group": "Pm-3m", "property": "phonon-limited electrical resistivity", "method": {"name": "An attempt at harmonic phonons and their coupling to each spin's electrons by linear response in PBEsol, without spin–orbit coupling", "program": "dft", "known_error": "It leaves out magnons and disorder of the spins, and in our tests it gave 0.24 to 0.79 times the measured resistivities of seven magnets that are ordered at 300 K, and Fe's current a polarisation of 21%, against 77% measured in a film (arXiv:2412.20531)."}, "notes": ["It's in PBEsol since we don't run r²SCAN's linear response on magnets."], "caution": "The crystal's structure or ground state is in some doubt; see the notes after the results.", "structure": {"cell": {"a": 4.238}, "sites": [["Mg", "3c", 0, 0.5, 0.5], ["Ge", "1a", 0, 0, 0], ["N", "1b", 0.5, 0.5, 0.5]], "relaxed_in": "r²SCAN", "starting_structure": "a calculated one from the Open Quantum Materials Database"}, "values": {"resistivity_300K_microohm_cm": null}, "ground_state": {"method": "r²SCAN", "program": "dft", "energy_above_hull_meV_per_atom": 100, "magnetic_order": "ferromagnetic", "kind_of_order_is_decided_in_this_method": false}, "notes_on_the_results": {"notes": ["No value is given. PBEsol loses its moments, so the response would be of another state than the ground state's. Either state may be the real one.", "The remaining notes are on the crystal's structure and ground state.", "The magnetic order is undecided, since the lowest states are too close to rank with confidence. DFT often gives a metal weak moments that the real one lacks, so this one's may not be real."]}, "run_times": {"this_property": ["PBEsol single point, 3 runs (5 atoms): from 3 s (108 k-points, spin-polarised) to 4 s (1,372 k-points, spin-polarised) on 4 vCPUs (AMD EPYC), summing to 10 s.", "PBEsol relaxation (5 atoms, 500 k-points, 4 steps): 4 s on 4 vCPUs (AMD EPYC).", "Together these used 56 vCPU-seconds."]}}